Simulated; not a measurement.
{"property": "hyperfine couplings of a paramagnetic defect, as ESR and ENDOR would see them", "host": "α-Al₂O₃", "formula": "Al2O3", "defect": "Zn on a site of Al next to Zn on a site of Al", "symbol": "Zn_Al–Zn_Al", "charge": 0, "spin_S": "1", "method": "Every coupling is calculated by DFT, and not measured, in the plane-wave PAW program VASP 6.6.1 (a patched build), with the tensors as in Szász, Hornos, Marsman and Gali (Phys. Rev. B 88, 075202). Each is under its method's name: the screened hybrid HSE06; DD-PBE0, an unscreened hybrid with a share of 1/ε∞ = 0.322 of exact exchange (with ε∞ from r²SCAN in our DFT code); the meta-GGA r²SCAN; or the GGA PBEsol. With less exact exchange a trapped carrier tends to spread further. The cell has 190 sites, on r²SCAN's lattice from our DFT code, with the Γ point alone, a cutoff of 400 eV and the PAW files Al_GW, O and Zn_GW. The starting structure and the spin came from an earlier search over sites, shapes and spins, in r²SCAN and HSE06 in our DFT code. HSE06 relaxed it at that spin, aiming at forces under 0.05 eV/Å. Each method was then made self-consistent at that one structure and spin, from HSE06's orbitals. The contact term includes VASP's perturbative term for the core's polarisation at O, which VASP finds with a GGA's potential in every method. It leaves out the frozen core's polarisation at Al and Zn. No zero-field splitting is given, since this method can't give one for spins on heavier atoms or on separate anions. The calculation is scalar-relativistic, with no spin–orbit coupling, and so has no g shift and no orbital term. It has no vibrations either. Nuclear spins, moments and abundances are from EasySpin's table, after Stone (IAEA INDC(NDS)-0658 and 0650). For Zn the quadrupole moment is from Stone's later table (INDC(NDS)-0833).", "lab_check": "For nuclei other than transition-metal guests' own, the method passed its check against 73 measured couplings of 45 centres: HSE06's median error in a coupling's size was 7%, with 65 within 30%. DD-PBE0's was 7%, r²SCAN's 10% and PBEsol's 19%. HSE06's median error in 16 measured quadrupole couplings' sizes was 8%, and 58 of 71 centres had the point group of their source's model. Signs weren't checked, and many of the measured values were read from abstracts or from others' tables. Another 8 measured centres have no finished calculation.", "known_error": "In tests in HSE06 on a few centres, the largest coupling of the atom with the most spin changed by up to 7% in a cell twice as large (5 centres, in SiC, AlN, Si₃N₄ and HfO₂), by up to 3% with a higher cutoff and finer grids (9 centres), and by under 1% when relaxed further (10). In the first two of those tests, weaker couplings changed by up to 11% and 6%. All of those were at the Γ point. For five more centres in smaller cells of InGaZnO₄, In₂O₃ and ZnO, three of them at a mean-value point, the higher cutoff and finer grids changed none by over 4%. In narrower gaps the spin reaches further, and the errors are larger: for Se⁺ in Si, in PBEsol, 512 sites on a mesh changed the nearest Si's coupling by about 20%, and a weaker one by over a factor of two. Each PAW file was tested on a few small radicals or free ions, against all-electron X2C in PySCF in the same functional, with the coupling's operator by our own code. Each isotope below has VASP's error in a for the worst test with s-like spin, and for the worst with pure p or d spin, whose a comes from polarisation alone, where there was such a test. Those errors are percentages of the all-electron HSE06 value, and a positive one lies on the side away from zero. With p or d spin, much of r²SCAN's and PBEsol's difference from HSE06 in a is this error in the core's treatment, so b and the atoms' spins compare the functionals more fairly. The field gradients weren't tested in that way. Quadrupole couplings of B, Zn, Ga, Ge and In may be somewhat off. Searching 61 defects again, with three times the random moves, found a lower state at 7 of their 183 stable charges (4%).", "definitions": "Couplings are for H = S·A·I, with the state's whole spin S, and include the sign of the isotope's magnetic moment. The isotropic part a is the contact term. The axial part b is half of the dipolar principal value of largest size, so an axial tensor has a + 2b along its axis and a − b across it. At g = 2, 28.0 MHz splits a line by 1 mT. Vzz is the electric field gradient's principal value of largest size, and η is |Vxx − Vyy|/|Vzz|. In the methods other than HSE06, b and Vzz are from the principal values whose axes lie nearest to HSE06's. An atom's spin is the net spin, in electrons, of all the space that is nearer to it than to any other atom, so a vacancy's is shared among its neighbours. The parts by angular momentum are those within its PAW sphere, which misses much of a diffuse orbital and can take in some of a neighbour's. Places are in Å from the defect's middle. They and the axes are in the Cartesian frame of the primitive cell below. A small v is a vacancy.", "notes": ["DD-PBE0 gathers the spin more tightly, and has a force of 0.3 eV/Å at this structure. In a host that screens so weakly HSE06 can still spread a hole too far.", "The a of Zn is rough here, as it leaves out the core's polarisation. VASP's term for that is 15% of it in r²SCAN and 25% of it in PBEsol.", "The quadrupole coupling of Al may be somewhat too small, through its PAW file."], "structure_in_HSE06": {"in_words": "One Zn lies on a 6-fold site of Al, with 6 O at 1.91 to 2.16 Å. One Zn lies on a 6-fold site of Al, with 6 O at 1.91 to 2.16 Å. Those two atoms are 2.94 Å apart.", "atoms_as_element_x_y_z_spin": ["Zn 1.24 0.71 0.33 0.07", "Zn -1.24 -0.71 -0.33 0.07", "O 2.98 0.56 1.11 0.04", "O -2.98 -0.56 -1.11 0.04", "O 0.39 2.27 1.08 0.07", "O -0.39 -2.27 -1.08 0.07", "O -0.27 0.77 -1.22 0.60", "O 0.27 -0.77 1.22 0.60", "O 1.95 -0.59 -1.15 0.03", "O -1.95 0.59 1.15 0.03", "O -1.91 -2.01 1.18 0.07", "O 1.91 2.02 -1.18 0.07"]}, "spin_on_all_atoms_by_element": {"HSE06": {"Al": -0.03, "O": 1.9, "Zn": 0.13}, "DD-PBE0": {"Al": -0.03, "O": 1.93, "Zn": 0.1}, "r²SCAN": {"Al": -0.02, "O": 1.8, "Zn": 0.22}, "PBEsol": {"Al": 0.0, "O": 1.76, "Zn": 0.24}}, "isotopes": {"⁶⁷Zn": {"I": "5/2", "γ/2π_MHz/T": 2.669, "Q_barn": 0.122, "natural_abundance_percent": 4.1, "tests_on_radicals": {"with s-like spin": {"all_electron_a_in_HSE06_MHz": 577, "VASP's_error_percent": {"HSE06": -2, "r²SCAN": -1, "PBEsol": 0}}, "VASP's_error_in_b_in_HSE06_percent": 3}}, "¹⁷O": {"I": "5/2", "γ/2π_MHz/T": -5.774, "Q_barn": -0.0256, "natural_abundance_percent": 0.038, "tests_on_radicals": {"with s-like spin": {"all_electron_a_in_HSE06_MHz": -275, "VASP's_error_percent": {"HSE06": 3, "r²SCAN": 15, "PBEsol": 6}}, "with pure p spin": {"all_electron_a_in_HSE06_MHz": -58.8, "VASP's_error_percent": {"HSE06": 5, "r²SCAN": 69, "PBEsol": 19}}, "VASP's_error_in_b_in_HSE06_percent": 2}}, "²⁷Al": {"I": "5/2", "γ/2π_MHz/T": 11.103, "Q_barn": 0.1466, "natural_abundance_percent": 100.0, "tests_on_radicals": {"with s-like spin": {"all_electron_a_in_HSE06_MHz": 640, "VASP's_error_percent": {"HSE06": -1, "r²SCAN": -5, "PBEsol": 0}}, "with pure p spin": {"all_electron_a_in_HSE06_MHz": -118, "VASP's_error_percent": {"HSE06": 4, "r²SCAN": 11, "PBEsol": -4}}, "VASP's_error_in_b_in_HSE06_percent": 0}}}, "about_the_shells": "No symmetry was imposed on the runs. The approximate point group has those of the crystal's operations that keep the nearby atoms within 0.07 Å (0.2 Å in a flexible network, if its bonds match), and the main spins and their couplings within 15%, in HSE06 or on a mesh if one was run. Spins and tensors are averaged over it, since the supercell and its k-point often have less symmetry than the defect. Where they split like nuclei by more than that, the group found is too low. A shell is the nuclei of one element that lie about as far from the defect's middle and whose principal values match within about 5% of the largest, by symmetry or by chance. Its values are their mean, and its place, neighbours and axis are those of one of them. Only the defect's own atoms, those with the most spin and the most strongly coupled are given, and none that lies nearly as close to the defect's image in the next cell. The values are for one frozen structure, whose spin can be gathered on fewer atoms than ESR finds. A real centre that hops or tunnels between like distortions shows their average, and one on another of the host's sites may differ.", "approximate_point_group": "Ci", "shells": [{"nucleus": "⁶⁷Zn", "count": 2, "role": "the defect's own", "place_Å": "1.24 0.71 0.33", "from_the_nearest_atom_with_the_most_spin_Å": 1.98, "neighbours": "6 O at 1.91 to 2.16 Å", "spin_on_each_atom": {"HSE06": 0.065, "DD-PBE0": 0.05, "r²SCAN": 0.111, "PBEsol": 0.122}, "spin_in_its_sphere_in_HSE06": {"s": -0.013, "p": -0.013, "d": 0.091}, "isotropic_a_MHz": {"HSE06": -27.6, "DD-PBE0": -26.3, "r²SCAN": -26.1, "PBEsol": -16.6}, "axial_b_MHz": {"HSE06": 2.28, "DD-PBE0": 2.03, "r²SCAN": 1.75, "PBEsol": 1.59}, "principal_values_in_HSE06_MHz": [-30.2, -29.6, -23.1], "axis_of_b_in_HSE06": "0.68 -0.15 0.72", "quadrupole_coupling_eQVzz/h_MHz": {"HSE06": -11.5, "DD-PBE0": -13.4, "r²SCAN": -7.65, "PBEsol": -6.66}, "η_in_HSE06": 0.98}, {"nucleus": "¹⁷O", "count": 2, "role": "the one with the most spin in HSE06", "place_Å": "-0.27 0.77 -1.22", "neighbours": "2 Al at 1.85 to 1.94 Å and 2 Zn at 1.98 to 2.16 Å", "spin_on_each_atom": {"HSE06": 0.602, "DD-PBE0": 0.684, "r²SCAN": 0.426, "PBEsol": 0.358}, "spin_in_its_sphere_in_HSE06": {"s": 0.009, "p": 0.509}, "isotropic_a_MHz": {"HSE06": -20.2, "DD-PBE0": -24.1, "r²SCAN": -27.0, "PBEsol": -7.58}, "core's_part_of_a_in_HSE06_MHz": 40.8, "axial_b_MHz": {"HSE06": -48.1, "DD-PBE0": -54.1, "r²SCAN": -34.5, "PBEsol": -28.1}, "principal_values_in_HSE06_MHz": [-116, 28.5, 27.3], "axis_of_b_in_HSE06": "0.60 0.51 0.61", "quadrupole_coupling_eQVzz/h_MHz": {"HSE06": -10.9, "DD-PBE0": -12.5, "r²SCAN": -7.34, "PBEsol": -5.91}, "η_in_HSE06": 0.16}, {"nucleus": "¹⁷O", "count": 2, "place_Å": "0.39 2.27 1.08", "from_the_nearest_atom_with_the_most_spin_Å": 2.82, "neighbours": "3 Al at 1.83 to 1.94 Å and 1 Zn at 1.93 Å", "spin_on_each_atom": {"HSE06": 0.071, "DD-PBE0": 0.058, "r²SCAN": 0.092, "PBEsol": 0.091}, "spin_in_its_sphere_in_HSE06": {"s": 0.002, "p": 0.066}, "isotropic_a_MHz": {"HSE06": -5.14, "DD-PBE0": -4.94, "r²SCAN": -8.48, "PBEsol": -4.93}, "core's_part_of_a_in_HSE06_MHz": 5.31, "axial_b_MHz": {"HSE06": -6.4, "DD-PBE0": -5.28, "r²SCAN": -8.02, "PBEsol": -7.6}, "principal_values_in_HSE06_MHz": [-17.9, 1.45, 1.08], "axis_of_b_in_HSE06": "-0.14 0.92 0.36", "quadrupole_coupling_eQVzz/h_MHz": {"HSE06": 3.04, "DD-PBE0": 2.93, "r²SCAN": 2.99, "PBEsol": 2.94}, "η_in_HSE06": 0.74}, {"nucleus": "¹⁷O", "count": 2, "place_Å": "-1.91 0.80 -3.22", "from_the_nearest_atom_with_the_most_spin_Å": 2.59, "neighbours": "4 Al at 1.87 to 2.01 Å", "spin_on_each_atom": {"HSE06": 0.071, "DD-PBE0": 0.066, "r²SCAN": 0.064, "PBEsol": 0.064}, "spin_in_its_sphere_in_HSE06": {"s": 0.002, "p": 0.064}, "isotropic_a_MHz": {"HSE06": -4.94, "DD-PBE0": -5.5, "r²SCAN": -5.33, "PBEsol": -2.68}, "core's_part_of_a_in_HSE06_MHz": 5.2, "axial_b_MHz": {"HSE06": -6.35, "DD-PBE0": -6.06, "r²SCAN": -5.55, "PBEsol": -5.21}, "principal_values_in_HSE06_MHz": [-17.6, 1.43, 1.39], "axis_of_b_in_HSE06": "0.60 -0.13 0.79", "quadrupole_coupling_eQVzz/h_MHz": {"HSE06": 1.26, "DD-PBE0": 1.28, "r²SCAN": 1.39, "PBEsol": 1.43}, "η_in_HSE06": 0.83}, {"nucleus": "¹⁷O", "count": 2, "place_Å": "1.91 2.02 -1.18", "from_the_nearest_atom_with_the_most_spin_Å": 2.51, "neighbours": "3 Al at 1.85 to 1.93 Å and 1 Zn at 2.10 Å", "spin_on_each_atom": {"HSE06": 0.069, "DD-PBE0": 0.064, "r²SCAN": 0.089, "PBEsol": 0.098}, "spin_in_its_sphere_in_HSE06": {"s": 0.002, "p": 0.063}, "isotropic_a_MHz": {"HSE06": -5.63, "DD-PBE0": -6.23, "r²SCAN": -8.66, "PBEsol": -5.96}, "core's_part_of_a_in_HSE06_MHz": 5.06, "axial_b_MHz": {"HSE06": -5.34, "DD-PBE0": -5.36, "r²SCAN": -5.56, "PBEsol": -5.93}, "principal_values_in_HSE06_MHz": [-16.3, -1.29, 0.71], "axis_of_b_in_HSE06": "0.69 0.67 -0.27", "quadrupole_coupling_eQVzz/h_MHz": {"HSE06": 2.98, "DD-PBE0": 3.09, "r²SCAN": 2.39, "PBEsol": 2.3}, "η_in_HSE06": 0.24}, {"nucleus": "¹⁷O", "count": 2, "place_Å": "2.98 0.56 1.11", "from_the_nearest_atom_with_the_most_spin_Å": 3.01, "neighbours": "3 Al at 1.83 to 1.94 Å and 1 Zn at 1.91 Å", "spin_on_each_atom": {"HSE06": 0.041, "DD-PBE0": 0.029, "r²SCAN": 0.062, "PBEsol": 0.067}, "spin_in_its_sphere_in_HSE06": {"s": 0.001, "p": 0.037}, "isotropic_a_MHz": {"HSE06": -3.63, "DD-PBE0": -3.08, "r²SCAN": -5.87, "PBEsol": -3.75}, "core's_part_of_a_in_HSE06_MHz": 2.99, "axial_b_MHz": {"HSE06": -3.74, "DD-PBE0": -2.77, "r²SCAN": -5.49, "PBEsol": -5.63}, "principal_values_in_HSE06_MHz": [-11.1, 0.17, 0.06], "axis_of_b_in_HSE06": "0.99 -0.05 0.15", "quadrupole_coupling_eQVzz/h_MHz": {"HSE06": 2.4, "DD-PBE0": 2.3, "r²SCAN": 2.5, "PBEsol": 2.55}, "η_in_HSE06": 0.53}, {"nucleus": "²⁷Al", "count": 2, "place_Å": "-1.24 2.16 -1.98", "from_the_nearest_atom_with_the_most_spin_Å": 1.85, "neighbours": "6 O at 1.84 to 2.00 Å", "spin_on_each_atom": {"HSE06": -0.005, "DD-PBE0": -0.006, "r²SCAN": -0.004, "PBEsol": -0.002}, "spin_in_its_sphere_in_HSE06": {"s": -0.002, "p": -0.004, "d": -0.001}, "isotropic_a_MHz": {"HSE06": -10.2, "DD-PBE0": -11.1, "r²SCAN": -7.86, "PBEsol": -6.22}, "axial_b_MHz": {"HSE06": 0.6, "DD-PBE0": 0.65, "r²SCAN": 0.39, "PBEsol": 0.37}, "principal_values_in_HSE06_MHz": [-11.0, -10.7, -9.04], "axis_of_b_in_HSE06": "-0.52 0.69 -0.50", "quadrupole_coupling_eQVzz/h_MHz": {"HSE06": 2.3, "DD-PBE0": 2.13, "r²SCAN": 2.66, "PBEsol": 2.83}, "η_in_HSE06": 0.49}, {"nucleus": "¹⁷O", "count": 2, "place_Å": "-1.95 0.59 1.15", "from_the_nearest_atom_with_the_most_spin_Å": 2.61, "neighbours": "3 Al at 1.83 to 1.97 Å and 1 Zn at 2.10 Å", "spin_on_each_atom": {"HSE06": 0.033, "DD-PBE0": 0.019, "r²SCAN": 0.065, "PBEsol": 0.074}, "spin_in_its_sphere_in_HSE06": {"s": 0.001, "p": 0.029}, "isotropic_a_MHz": {"HSE06": -1.4, "DD-PBE0": -0.58, "r²SCAN": -4.88, "PBEsol": -3.18}, "core's_part_of_a_in_HSE06_MHz": 2.39, "axial_b_MHz": {"HSE06": -3.11, "DD-PBE0": -2.03, "r²SCAN": -5.51, "PBEsol": -5.91}, "principal_values_in_HSE06_MHz": [-7.63, 1.79, 1.64], "axis_of_b_in_HSE06": "-0.61 0.32 0.72", "quadrupole_coupling_eQVzz/h_MHz": {"HSE06": 1.92, "DD-PBE0": 2.0, "r²SCAN": 1.8, "PBEsol": 1.81}, "η_in_HSE06": 0.51}], "agreement_between_methods": {"about": "Each is against HSE06. The overlap is 1 − Σ|s − s′|/Σ(|s| + |s′|) over all atoms, and is 1 where their spins are the same. The counts and the mean are over the shells above that have a principal value of 5 MHz or more in HSE06, and the mean is of the changes' sizes, in the principal value whose axis lies nearest to that of HSE06's largest.", "DD-PBE0": {"overlap_of_the_atoms'_spins": 0.92, "shells_with_the_same_sign_of_a": "8 of 8", "same_strongest_shell": true, "mean_change_in_the_largest_principal_value_percent": 14}, "r²SCAN": {"overlap_of_the_atoms'_spins": 0.82, "shells_with_the_same_sign_of_a": "8 of 8", "same_strongest_shell": true, "mean_change_in_the_largest_principal_value_percent": 34}, "PBEsol": {"overlap_of_the_atoms'_spins": 0.75, "shells_with_the_same_sign_of_a": "8 of 8", "same_strongest_shell": true, "mean_change_in_the_largest_principal_value_percent": 38}}, "host_crystal": {"space_group": "R-3c", "primitive_cell_Å": ["-4.7596 0.0000 0.0000", "2.3798 -4.1219 0.0000", "-2.3798 1.3740 4.3321"], "supercell_matrix": [[-2, -3, -1], [0, 2, -1], [3, 0, -1]], "nearest_image_Å": 12.7}, "run_times": ["a rough start in PBEsol or PBEsol+U, an HSE06 relaxation, and the couplings in HSE06 and then in the three other methods, in VASP (190 atoms): 3,250 s on 16 vCPUs (Intel Xeon)."]}